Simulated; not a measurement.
{"formula": "AlOF", "space_group": "Pnma", "property": "band gap under pressure", "method": {"name": "r²SCAN, from cells of slightly less and more volume with the shape and atoms relaxed, at 0 K", "program": "dft", "known_error": "In our tests of r²SCAN on nine mostly stiff crystals without moments, the gap's dE/d ln V was on average 1.0 eV from the measured one and its dE/dP 7 meV per GPa, though a soft crystal's error per GPa can be many times that."}, "notes": ["The remaining notes are on the crystal's structure and ground state.", "The gap in r²SCAN is typically 20 to 30% too narrow, by our tests."], "structure": {"cell": {"a": 8.994, "b": 8.518, "c": 4.834}, "sites": [["Al", "4c", 0.0735, 0.25, 0.1205], ["Al", "8d", 0.1329, 0.573, 0.4397], ["O", "4c", 0.2644, 0.25, 0.0423], ["O", "8d", 0.0155, 0.0849, 0.3013], ["F", "4c", 0.4781, 0.25, 0.7034], ["F", "8d", 0.2472, 0.5588, 0.1272]], "relaxed_in": "r²SCAN", "starting_structure": "a calculated one from the Materials Project"}, "values": {"gap_slope_with_pressure_meV_per_GPa": 66.3, "gap_slope_with_log_volume_eV": -6.84, "least_direct_gap_slope_with_log_volume_eV": -7.02, "hydrostatic_bulk_modulus_GPa": 103}, "ground_state": {"method": "r²SCAN", "program": "dft", "energy_above_hull_meV_per_atom": 35, "band_gap_eV": 6.33, "magnetic_order": "none"}, "notes_on_the_results": {"notes": ["With 2% less and more volume (steps of 0.02 in ln V), and the shape and atoms relaxed, the pressure changes by +2.17 and −1.96 GPa, which is a bulk modulus of 103 GPa. Each 1% of volume changes a by 0.22%, b by 0.36% and c by 0.42%.", "The r²SCAN gap changes by +138 meV when squeezed and by −135 meV when stretched, so dE/d ln V is −6.84 eV and dE/dP is 66.3 meV per GPa.", "The least direct gap changes by +144 meV when squeezed and by −137 meV when stretched, so its dE/d ln V is −7.02 eV and its dE/dP is 68.1 meV per GPa."]}, "run_times": {"this_property": ["r²SCAN relaxation in a fixed cell, 6 runs (36 atoms, 108 k-points): from 14 s (2 steps) to 33 s (5 steps) on 16 vCPUs (AMD EPYC), summing to 2.3 min.", "r²SCAN single point with band energies, 3 runs (36 atoms, 24 k-points, bands at 46 k-points): 8 to 13 s each on 16 vCPUs (AMD EPYC), summing to 33 s.", "Together these used 45 vCPU-minutes."]}}